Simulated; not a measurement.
{"formula": "C4H14Cl4HgN2", "space_group": "P2_1/c", "property": "spin–orbit splittings at the band edges", "method": {"name": "r²SCAN with spin–orbit coupling", "program": "dft", "known_error": "In our tests on 11 semiconductors with no atom heavier than tellurium, r²SCAN's split-off energies were typically 5% under the measured ones (in Carrier and Wei, arXiv:cond-mat/0403409), while its gaps are usually too narrow, and its spin splittings have had only one test against measurement (Sakano et al., arXiv:1205.3005)."}, "notes": ["The bands, and so the gap, were made self-consistent with spin–orbit coupling, with no atom moved.", "The crystal has an inversion, which with time reversal keeps every level twofold, so no band's spins are split.", "Coordinates of k are in the reciprocal axes of the conventional cell.", "The remaining notes are on the crystal's structure and ground state.", "The gap in r²SCAN+rVV10 is typically 20 to 30% too narrow, by our tests."], "structure": {"cell": {"a": 9.042, "b": 7.656, "c": 7.957, "beta": 103.21}, "sites": [["N", "4e", 0.2199, 0.0356, 0.5626], ["H", "4e", 0.1494, 0.045, 0.6469], ["H", "4e", 0.1601, 0.5249, 0.9519], ["H", "4e", 0.2445, 0.163, 0.5352], ["H", "4e", 0.3176, 0.6957, 0.1699], ["H", "4e", 0.4006, 0.6428, 0.8958], ["H", "4e", 0.4141, 0.5044, 0.2605], ["H", "4e", 0.4498, 0.181, 0.4242], ["Hg", "2a", 0, 0, 0], ["C", "4e", 0.3586, 0.5683, 0.1401], ["C", "4e", 0.4633, 0.5858, 0.0174], ["Cl", "4e", 0.0389, 0.7346, 0.7711], ["Cl", "4e", 0.2789, 0.0521, 0.0587]], "relaxed_in": "r²SCAN+rVV10", "starting_structure": "a measured one from the Crystallography Open Database"}, "values": {"r²SCAN_gap_without_the_coupling_eV": 2.61, "r²SCAN_gap_with_the_coupling_eV": 2.57, "valence_top_at": "zone-boundary point k = (0.5, 0, 0)", "conduction_bottom_at": "Γ", "valence_spin_splitting_meV": 0, "valence_spin_splitting_coefficient_α_eV_Å": 0, "conduction_spin_splitting_meV": 0, "conduction_spin_splitting_coefficient_α_eV_Å": 0}, "ground_state": {"method": "r²SCAN+rVV10", "program": "dft", "energy_above_hull_meV_per_atom": 45, "magnetic_order": "none"}, "notes_on_the_results": {"notes": ["Without the coupling, neither edge is a threefold level that lies clear of the other bands, so no split-off energy is given."]}, "run_times": {"this_property": ["r²SCAN single point, 2 runs (50 atoms): 8 s (3×3×3 k-mesh) and 13 s (80 k-points) on 16 vCPUs (AMD EPYC).", "r²SCAN single point with band energies, 2 runs (50 atoms, 3×3×3 k-mesh): 15 s (bands at 25 k-points) and 20 s (bands at 55 k-points) on 16 vCPUs (AMD EPYC).", "r²SCAN+SOC single point with band energies (50 atoms, 3×3×3 k-mesh, with a search for the band edges over many further k-points): 32 s on 16 vCPUs (AMD EPYC).", "Together these used 23 vCPU-minutes."]}}